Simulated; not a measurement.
{"series": "Guests put into the same voids of amorphous Ta₅₀Si₂₀N₃₀, in which only the guest changes", "guest": "In", "host": "amorphous Ta₅₀Si₂₀N₃₀", "what": "One extra In atom, put in turn into each cell's roomiest void and the roomiest that lies 4.5 Å or more from that, and the lowest way that was found out of the place in which it comes to rest. That can be the site of a host atom, which it has pushed away. These are single hops, often uphill or with neighbours moving too, and not a path across the film.", "method": "Plane-wave PAW DFT in our DFT code, in neutral cells at the host's own lattice, with a Gaussian smearing of 0.1 eV and no vibrational terms. r²SCAN relaxed the atoms to about 0.025 eV/Å, and ran climbing-image elastic bands to 0.06, at the one k-point (¼, ¼, ¼) and without the program's default test that a top has only one unstable direction. Its energies are single points with a search for lower electronic states, on a shifted 2×2×2 mesh, with a smooth cutoff centred on 510 eV, and are extrapolated to no smearing. PBEsol and RPBE have the same structures, scaled to the host's volume in that functional, with no relaxation or search of their own, so a very low barrier can come out negative. They start from r²SCAN's state, or for a foreign guest from V to Ni afresh, with a moment on it.", "search": "The learned potential PET-MAD-S 1.6 let the guest fall, up to six times, to any lower state that it found within 2 Å or behind a barrier under 0.3 eV. It then pulled it in up to 16 directions until it rested in a well 2 Å or more away, and relaxed up to six of those paths. r²SCAN ran up to four of the lowest. From r²SCAN's start, another learned potential then made bands to up to 32 points around the guest, and r²SCAN ran up to three of the lowest. Where r²SCAN met a lower start, both searches proposed again from there, for up to six rounds in all. r²SCAN's lowest band from the last start that moves the guest 1.8 Å or more is given, with any that ends in a well preferred. In 2 of the voids a like guest's result pointed to a much lower path or site, so its path, or its whole structure with this guest in its place, was tried too, with more rounds from any lower start. ", "definitions": "The solution energy is the cell's with the guest, less the host's and that of an atom of the guest's element. Where the host relaxed to a lower state once the guest was taken out, that state is the reference (host_settled_by_eV). The barrier is the path's top over its start, and the top over the element is the sum of those two. Any settling of the glass along the path counts in its top and end. An element's reference is its crystal, relaxed in each functional: body-centred tetragonal In. A rate is (kT/h) exp(−barrier/kT), with that prefactor assumed, for a guest that is already at the start. It ignores the hop back, and so is no rate of diffusion. Neighbours lie within 0.45 Å of the sum of the two covalent radii. Charges and volumes are Bader's, and are null where the program warned of unstable basins at or beside the guest, and for Be, whose charges proved erratic. Moments are Hirshfeld's, and in a host that is otherwise no magnet a small one on the cell alone may be an artefact. atoms_near lists those within 3.6 Å of the guest, by their x, y and z from it in Å. band is at the one k-point, and gives each image's distance of the guest from its start in Å, and its energy in eV. Of the other bands, an unfinished one was usually stopped as too high, so its top is no saddle, and one to no well ends under 0.05 eV below its top. band's_warnings are the program's own codes. estimated_change_at_a_relaxed_volume_eV comes from the pressures and the bulk modulus, and isn't included in any value.", "lab_check": "This missed its check. It rests on three loose measurements of Cu's activation energy, with a mark of 25% on average. The last probably includes the energy of solution, and our mean top over the element is 58% under it. We found no value that we could use for amorphous Ta–N, Ta–Si–N, Ti–Si–N, W–N or a carbide. In 32 scored cases in metallic glasses the same barrier was on average 53% off, and too low in all. So these single hops' barriers and rates shouldn't be taken for those of long-range diffusion. No solution energy was checked.", "known_errors": "Sites differ, so in nitrides and carbides a case's mean solution energy has a standard error of about 0.24 eV (34% of its typical size), and its mean barrier one of 0.23 eV (18%). In other hosts those are 0.16 eV (26%) and 0.18 eV (16%). A missed path leaves a barrier too high, and a missed site leaves a solution energy too high and usually its barrier too low. A settling of the glass that no run exposed counts as binding, and leaves a solution energy too low. The later rounds of the search lowered the first round's top by over 0.1 eV in 161 of 791 voids. In 5% of hops the motion across the top is chiefly the host's, so the barrier of the guest's own step may differ. In 15 cases, a search twice as hard from another seed moved 90 solution energies by a mean of 0.24 eV (31% of their mean size): 22 down and 14 up by over 0.1 eV, and at worst by 2.0. It moved 88 barriers by a mean of 0.29 eV (22% of their mean size): 22 down and 24 up by over 0.1 eV, and at worst by 2.5. It moved those 15 cases' mean barriers by a mean of 0.16 eV (12% of their mean size). Going from the one k-point to the mesh moved 1309 barriers of voids and vacancies by a mean of 0.05 eV (5% of their mean size), and a 3×3×3 mesh then moved 16 voids' barriers by a mean of 0.02 eV (1% of their mean size). VASP's r²SCAN, on the same structures, differed from 23 barriers by a mean of 0.005 eV (0.5% of their mean size). The test of a top's order left 13 voids' barriers unchanged, 12 of them in metallic glasses. Three more, in trial cells of nitrides, gave no comparison, as the repeat found a lower start. No larger cell was tried.", "the_host": {"cells": "3 periodic cells with no surface, chosen from four or five for a low energy and no strong Bragg peak, though so small a cell can be partly ordered or demixed. Learned potentials quenched them from the melt (NEP89, under 1 GPa, at about 9, 30 and 100 K/ps), with springs to keep hot anions from pairing. The learned PET-MAD-S 1.6 annealed each briefly and kept whichever of 750 or more local disturbances, swaps of unlike atoms among them, lowered it, and r²SCAN relaxed it to about zero stress. Such a glass can still settle further, and a deposited film can be more porous, less pure or crystalline.", "atoms_in_a_cell": {"N": 33, "Si": 22, "Ta": 55}, "in_r²SCAN_without_spin": {"density_g_cm3": 12.28, "one_cell's_rough_bulk_modulus_GPa": 220, "states_at_the_Fermi_level_per_eV_and_atom": 0.37, "mean_Bader_charges_e": {"N": -1.72, "Si": -0.85, "Ta": 1.37}}}, "over_the_voids": {"solution_energy_eV": {"count": 6, "mean": {"r²SCAN": 1.53, "PBEsol": 1.49, "RPBE": 1.68}, "r²SCAN's_range": [2.6], "r²SCAN's_standard_error": 0.34, "methods'_agreement_beyond_0.05_eV": {"on_each_member's_sign": {"agree": 6, "disagree": 0}, "on_each_pair's_order": {"agree": 14, "disagree": 1}}}, "barrier_eV": {"count": 6, "mean": {"r²SCAN": 1.92, "PBEsol": 1.96, "RPBE": 1.78}, "r²SCAN's_range": [0.87, 2.53], "r²SCAN's_standard_error": 0.27, "methods'_agreement_beyond_0.05_eV": {"on_each_member's_sign": {"agree": 6, "disagree": 0}, "on_each_pair's_order": {"agree": 13, "disagree": 0, "too_close_to_tell": 2}}}, "top_over_the_element_eV": {"count": 6, "mean": {"r²SCAN": 3.45, "PBEsol": 3.46, "RPBE": 3.47}, "r²SCAN's_range": [2.43, 4.8], "r²SCAN's_standard_error": 0.34, "methods'_agreement_beyond_0.05_eV": {"on_each_member's_sign": {"agree": 6, "disagree": 0}, "on_each_pair's_order": {"agree": 14, "disagree": 1}}}}, "voids": [{"cell": 1, "solution_energy_eV": {"r²SCAN": 1.01, "PBEsol": 0.93, "RPBE": 1.2}, "barrier_eV": {"r²SCAN": 1.42, "PBEsol": 1.33, "RPBE": 1.23}, "top_over_the_element_eV": {"r²SCAN": 2.43, "PBEsol": 2.26, "RPBE": 2.43}, "end_over_start_eV": {"r²SCAN": 1.19, "PBEsol": 1.06, "RPBE": 1.03}, "log10_of_the_hop's_rate_per_s": {"100 °C": {"r²SCAN": -6.3, "PBEsol": -5.0, "RPBE": -3.8, "spread": 2.5}, "400 °C": {"r²SCAN": 2.5, "PBEsol": 3.2, "RPBE": 3.9, "spread": 1.4}}, "in_r²SCAN": {"start's_distance_from_the_void_Å": 0.6, "at_the_start": {"neighbours": {"Si": {"count": 3, "shortest_Å": 2.48, "mean_Å": 2.65}, "Ta": {"count": 5, "shortest_Å": 2.76, "mean_Å": 3.0}}, "charge_e": -0.03, "volume_Å³": 18.8, "moment_μB": 0.0}, "host_atoms_displaced_over_1_Å_at_the_start": {"Si": 1}, "rise_in_the_cell's_pressure_on_insertion_GPa": 2.51, "estimated_change_at_a_relaxed_volume_eV": {"solution_energy": -0.12, "barrier": -0.06}, "at_the_top": {"neighbours": {"Si": {"count": 3, "shortest_Å": 2.5, "mean_Å": 2.61}, "Ta": {"count": 4, "shortest_Å": 2.77, "mean_Å": 3.01}}, "charge_e": 0.04, "volume_Å³": 20.5, "moment_μB": 0.0, "atoms_near": "Si 0.24 -1.70 1.82; Si 1.24 0.38 -2.21; Ta 0.16 1.37 2.40; Si -0.47 -2.72 -0.33; Ta -1.28 1.66 -1.91; Ta -0.89 -1.35 -2.53; Si -2.84 1.17 0.15; N 0.00 3.16 -1.05; Ta 2.50 -0.64 2.25; Ta -2.01 -1.11 2.76"}, "moving_most_across_the_top": "Si, 3.1 Å from the guest", "at_the_end": {"neighbours": {"Si": {"count": 4, "shortest_Å": 2.5, "mean_Å": 2.77}, "Ta": {"count": 5, "shortest_Å": 2.72, "mean_Å": 2.97}}, "charge_e": 0.1, "volume_Å³": 19.1, "moment_μB": 0.0}, "jump_Å": 2.38, "neighbours_left_behind": 4, "other_atoms_that_moved_over_1_Å": ["Si 1.7"], "band": [[0.0, 0.0], [0.1, 0.18], [0.5, 0.53], [1.1, 0.85], [1.5, 1.12], [1.7, 1.33], [2.0, 1.26], [2.4, 1.23]], "other_bands'_tops_eV": ["2.11", "1.33 (to no well)", "3.22 (unfinished)"], "proposed_paths_that_gave_no_band": 1, "moved_with_spin": false, "rise_in_the_cell's_pressure_from_start_to_top_GPa": 0.49}}, {"cell": 1, "took_the_site_of_a_host_atom": "Si", "solution_energy_eV": {"r²SCAN": 0.92, "PBEsol": 1.06, "RPBE": 1.0}, "barrier_eV": {"PBEsol": 2.0, "RPBE": 1.94}, "top_over_the_element_eV": {"r²SCAN": 3.01, "PBEsol": 3.06, "RPBE": 2.95}, "end_over_start_eV": {"r²SCAN": 1.91, "PBEsol": 1.6, "RPBE": 1.8}, "log10_of_the_hop's_rate_per_s": {"100 °C": {"r²SCAN": -15.4, "PBEsol": -14.2, "RPBE": -13.4, "spread": 2.0}, "400 °C": {"r²SCAN": -2.5, "PBEsol": -1.9, "RPBE": -1.4, "spread": 1.1}}, "in_r²SCAN": {"start's_distance_from_the_void_Å": 1.6, "at_the_start": {"neighbours": {"Si": {"count": 1, "shortest_Å": 2.7, "mean_Å": 2.7}, "Ta": {"count": 7, "shortest_Å": 2.81, "mean_Å": 3.02}}, "charge_e": -0.32, "volume_Å³": 21.6, "moment_μB": 0.0, "atoms_near": "Si 2.20 0.49 1.49; Ta -0.88 -1.36 2.29; Ta -1.40 1.47 -2.03; Ta -2.52 -1.37 -0.48; Ta 2.31 1.60 -0.91; Ta 0.35 -2.96 0.16; Ta 0.19 -1.81 -2.58; N -2.06 2.43 -0.17; N 0.74 2.38 -2.03; N -0.57 -0.01 -3.29; Si 2.54 -0.65 -2.13; Ta -0.08 3.38 -0.40; N 0.86 -2.40 2.26; N -1.74 -2.86 0.85; N -0.13 3.03 1.79"}, "host_atoms_displaced_over_1_Å_at_the_start": {"Si": 4, "Ta": 1}, "rise_in_the_cell's_pressure_on_insertion_GPa": 3.06, "estimated_change_at_a_relaxed_volume_eV": {"solution_energy": -0.19, "barrier": -0.14}, "at_the_top": {"neighbours": {"Si": {"count": 1, "shortest_Å": 2.93, "mean_Å": 2.93}, "Ta": {"count": 7, "shortest_Å": 2.73, "mean_Å": 3.13}}, "charge_e": -0.16, "volume_Å³": 23.1, "moment_μB": 0.0, "atoms_near": "Ta 1.51 1.55 -1.68; Ta -1.94 -1.26 1.49; Si 2.34 -0.74 1.61; N -0.29 -2.49 1.70; Ta -0.59 -2.99 -0.45; Ta -0.67 1.48 2.75; Ta 1.07 2.94 0.85; Si 1.51 -0.85 -2.74; N -1.06 2.94 1.17; N -0.20 2.21 -2.63; Ta 2.96 -1.66 -0.59; Ta 0.46 -1.25 3.20; Ta -0.97 3.29 -1.02"}, "moving_most_across_the_top": "Si, 2.9 Å from the guest", "at_the_end": {"neighbours": {"Si": {"count": 1, "shortest_Å": 2.81, "mean_Å": 2.81}, "Ta": {"count": 8, "shortest_Å": 2.75, "mean_Å": 3.06}}, "charge_e": -0.25, "volume_Å³": 22.6, "moment_μB": 0.0}, "jump_Å": 1.93, "neighbours_left_behind": 4, "other_atoms_that_moved_over_1_Å": ["Si 2.4"], "band": [[0.0, 0.0], [0.0, 0.06], [0.3, 0.46], [0.5, 1.23], [0.8, 1.82], [1.1, 1.98], [1.5, 1.89], [1.8, 1.83], [1.9, 1.82], [1.9, 1.8]], "other_bands'_tops_eV": ["3.19 (unfinished)", "3.25 (unfinished)", "5.28 (unfinished)"], "moved_with_spin": false, "rise_in_the_cell's_pressure_from_start_to_top_GPa": 0.97}}, {"cell": 2, "doubts": ["Some of these results are doubtful; see the notes after them."], "solution_energy_eV": {"PBEsol": 0.34, "RPBE": 0.79}, "barrier_eV": {"r²SCAN": 2.49, "PBEsol": 2.56, "RPBE": 2.32}, "top_over_the_element_eV": {"r²SCAN": 3.02, "PBEsol": 2.9, "RPBE": 3.1}, "end_over_start_eV": {"r²SCAN": 2.39, "PBEsol": 2.46, "RPBE": 2.26}, "log10_of_the_hop's_rate_per_s": {"100 °C": {"r²SCAN": -20.8, "PBEsol": -21.7, "RPBE": -18.4, "spread": 3.3}, "400 °C": {"r²SCAN": -5.5, "PBEsol": -6.0, "RPBE": -4.2, "spread": 1.8}}, "host_settled_by_eV": {"r²SCAN": 0.88}, "in_r²SCAN": {"start's_distance_from_the_void_Å": 0.6, "at_the_start": {"neighbours": {"Si": {"count": 2, "shortest_Å": 2.47, "mean_Å": 2.61}, "Ta": {"count": 7, "shortest_Å": 2.76, "mean_Å": 2.91}}, "charge_e": -0.31, "volume_Å³": 18.9, "moment_μB": 0.0}, "host_atoms_displaced_over_1_Å_at_the_start": {"N": 6, "Si": 1}, "rise_in_the_cell's_pressure_on_insertion_GPa": 1.67, "estimated_change_at_a_relaxed_volume_eV": {"solution_energy": -0.13, "barrier": -0.08}, "at_the_top": {"neighbours": {"N": {"count": 1, "shortest_Å": 2.4, "mean_Å": 2.4}, "Si": {"count": 2, "shortest_Å": 2.43, "mean_Å": 2.54}, "Ta": {"count": 8, "shortest_Å": 2.72, "mean_Å": 3.16}}, "charge_e": 0.11, "volume_Å³": 18.0, "moment_μB": 0.0, "atoms_near": "N 0.31 -0.14 2.38; Si 1.51 -1.37 -1.32; Si -1.93 1.36 1.23; Ta 2.18 -0.55 1.54; Ta 0.11 2.53 -1.10; N -2.65 -0.25 0.77; Ta -2.42 0.26 -1.32; N -1.84 -2.19 -1.08; Ta 0.41 0.52 -3.19; Ta 2.69 1.10 -1.51; Ta -0.03 -2.02 2.72; Ta -0.03 1.67 3.14; Ta -0.78 -2.03 -2.83; N -1.59 0.02 -3.20; Si -0.54 3.33 1.19"}, "moving_most_across_the_top": "the guest", "at_the_end": {"neighbours": {"N": {"count": 1, "shortest_Å": 2.23, "mean_Å": 2.23}, "Si": {"count": 2, "shortest_Å": 2.49, "mean_Å": 2.63}, "Ta": {"count": 7, "shortest_Å": 2.64, "mean_Å": 3.05}}, "charge_e": 0.12, "volume_Å³": 17.7, "moment_μB": 0.0}, "jump_Å": 2.65, "neighbours_left_behind": 7, "other_atoms_that_moved_over_1_Å": ["N 1.3"], "band": [[0.0, 0.0], [0.4, 0.33], [0.9, 0.72], [1.3, 0.98], [1.4, 1.52], [1.6, 1.74], [1.9, 2.25], [2.2, 2.54], [2.5, 2.46], [2.6, 2.42], [2.6]], "other_bands'_tops_eV": ["2.59", "4.83 (unfinished)", "5.44 (unfinished)"], "proposed_paths_that_gave_no_band": 1, "moved_with_spin": false, "rise_in_the_cell's_pressure_from_start_to_top_GPa": 0.64}, "notes_on_the_results": {"doubts": ["The host settled by 0.9 eV around this guest, so its cell is no longer quite the one that other guests met."]}}, {"cell": 2, "took_the_site_of_a_host_atom": "Si", "solution_energy_eV": {"r²SCAN": 1.89, "PBEsol": 1.78, "RPBE": 1.88}, "end_over_start_eV": {"PBEsol": 1.62, "RPBE": 1.59}, "log10_of_the_hop's_rate_per_s": {"100 °C": {"r²SCAN": -15.4, "PBEsol": -13.6, "RPBE": -12.6, "spread": 2.8}, "400 °C": {"r²SCAN": -2.5, "PBEsol": -1.5, "RPBE": -1.0, "spread": 1.5}}, "in_r²SCAN": {"start's_distance_from_the_void_Å": 2.2, "at_the_start": {"neighbours": {"Si": {"count": 2, "shortest_Å": 2.58, "mean_Å": 2.62}, "Ta": {"count": 6, "shortest_Å": 2.81, "mean_Å": 2.91}}, "charge_e": -0.35, "volume_Å³": 20.4, "moment_μB": 0.0, "atoms_near": "Si 0.74 1.59 -1.90; Si -1.77 0.05 1.97; Ta 1.84 -1.19 -1.76; Ta -1.43 -1.84 -1.65; Ta 0.44 0.82 2.76; Ta 1.83 -1.81 1.40; Ta -2.73 1.07 -0.17; Ta -0.01 3.01 0.18; Si -0.33 -1.67 2.72; N 1.31 2.54 1.67; N 2.31 0.04 2.38; Si -2.81 -1.83 0.73"}, "host_atoms_displaced_over_1_Å_at_the_start": {"Si": 1}, "rise_in_the_cell's_pressure_on_insertion_GPa": 3.39, "estimated_change_at_a_relaxed_volume_eV": {"solution_energy": -0.25, "barrier": -0.06}, "at_the_top": {"neighbours": {"N": {"count": 1, "shortest_Å": 2.43, "mean_Å": 2.43}, "Si": {"count": 2, "shortest_Å": 2.57, "mean_Å": 2.65}, "Ta": {"count": 8, "shortest_Å": 2.63, "mean_Å": 2.94}}, "charge_e": -0.28, "volume_Å³": 17.6, "moment_μB": 0.0, "atoms_near": "N -1.74 1.33 -1.06; Si 2.12 -0.33 1.41; Ta -0.88 0.28 2.46; Si 2.24 1.48 -0.52; Ta -0.24 -2.72 -0.10; Ta 0.74 -0.97 -2.48; Ta 0.15 2.08 -1.81; Ta -2.00 -0.37 -2.01; Ta 1.20 2.22 1.63; Ta -1.86 2.59 0.49; Si -3.02 0.03 1.17; N -3.24 -0.83 -0.31; N -0.43 0.73 -3.28; N -0.78 2.30 2.39; N 1.28 -2.81 -1.65; Ta 2.96 -1.92 -0.43; Si 0.37 -1.91 3.02"}, "moving_most_across_the_top": "Si, 2.6 Å from the guest", "at_the_end": {"neighbours": {"N": {"count": 1, "shortest_Å": 2.31, "mean_Å": 2.31}, "Si": {"count": 3, "shortest_Å": 2.6, "mean_Å": 2.75}, "Ta": {"count": 7, "shortest_Å": 2.58, "mean_Å": 2.8}}, "charge_e": -0.21, "volume_Å³": 16.5, "moment_μB": 0.0}, "jump_Å": 2.34, "neighbours_left_behind": 3, "other_atoms_that_moved_over_1_Å": ["Si 2.9", "Ta 1.4", "Ta 1.4", "Si 1.3", "Si 1.2"], "band": [[0.0, 0.0], [0.7, 0.79], [1.2, 1.45], [1.7, 1.18], [1.7, 1.36], [1.8, 1.31], [2.0, 2.26], [1.6, 2.17], [1.6, 2.28], [2.0], [2.3, 1.92]], "other_bands'_tops_eV": ["2.37", "3.28", "3.28", "3.33", "3.70 (unfinished)", "3.90 (unfinished)"], "moved_with_spin": false, "rise_in_the_cell's_pressure_from_start_to_top_GPa": 0.39}}, {"cell": 3, "solution_energy_eV": {"r²SCAN": 2.6, "PBEsol": 2.74, "RPBE": 2.76}, "barrier_eV": {"r²SCAN": 0.87, "PBEsol": 0.88, "RPBE": 0.89}, "top_over_the_element_eV": {"r²SCAN": 3.47, "PBEsol": 3.62, "RPBE": 3.65}, "end_over_start_eV": {"r²SCAN": -0.19, "PBEsol": -0.6, "RPBE": -0.13}, "log10_of_the_hop's_rate_per_s": {"100 °C": {"r²SCAN": 1.2, "PBEsol": 1.0, "RPBE": 0.9, "spread": 0.3}, "400 °C": {"r²SCAN": 6.6, "PBEsol": 6.6, "RPBE": 6.5, "spread": 0.1}}, "in_r²SCAN": {"start's_distance_from_the_void_Å": 1.2, "at_the_start": {"neighbours": {"N": {"count": 1, "shortest_Å": 2.39, "mean_Å": 2.39}, "Si": {"count": 2, "shortest_Å": 2.65, "mean_Å": 2.66}, "Ta": {"count": 6, "shortest_Å": 2.75, "mean_Å": 2.9}}, "charge_e": 0.13, "volume_Å³": 17.4, "moment_μB": 0.0}, "host_atoms_displaced_over_1_Å_at_the_start": {"N": 2, "Si": 2}, "rise_in_the_cell's_pressure_on_insertion_GPa": 3.58, "estimated_change_at_a_relaxed_volume_eV": {"solution_energy": -0.28, "barrier": 0.01}, "at_the_top": {"neighbours": {"N": {"count": 1, "shortest_Å": 2.16, "mean_Å": 2.16}, "Si": {"count": 1, "shortest_Å": 2.73, "mean_Å": 2.73}, "Ta": {"count": 7, "shortest_Å": 2.68, "mean_Å": 3.01}}, "charge_e": 0.21, "volume_Å³": 18.3, "moment_μB": 0.0, "atoms_near": "N -1.24 1.66 0.63; Ta 1.58 -1.82 -1.18; Si -0.94 -1.63 -1.97; Ta -1.84 -0.88 1.99; Ta 0.87 -0.47 2.78; Ta 0.22 0.56 -2.89; N -1.66 1.37 -2.15; Ta -0.77 2.76 -1.04; Ta -0.12 2.14 2.19; N -0.08 -2.14 2.23; Si 1.80 2.00 -1.53; Si 3.29 0.16 -0.27; N 1.86 1.28 2.53; Si 2.79 -1.79 1.14; N -0.94 0.54 3.35; Ta -0.46 -3.47 0.61"}, "moving_most_across_the_top": "Ta, 2.8 Å from the guest", "at_the_end": {"neighbours": {"N": {"count": 1, "shortest_Å": 2.15, "mean_Å": 2.15}, "Si": {"count": 1, "shortest_Å": 2.63, "mean_Å": 2.63}, "Ta": {"count": 9, "shortest_Å": 2.81, "mean_Å": 3.17}}, "charge_e": 0.24, "volume_Å³": 18.5, "moment_μB": 0.0}, "jump_Å": 1.8, "neighbours_left_behind": 2, "other_atoms_that_moved_over_1_Å": ["Ta 1.5", "Si 1.2", "Si 1.0"], "band": [[0.0, 0.0], [0.0, 0.1], [0.1, 0.08], [0.3, 0.19], [0.7, 0.46], [1.0, 0.93], [1.1, 0.28], [1.5, 0.0], [1.6, -0.04], [1.7, -0.16], [1.8, -0.17]], "other_bands'_tops_eV": ["1.06 (unfinished)", "2.11 (unfinished)", "2.57 (unfinished)", "2.64 (unfinished)"], "moved_with_spin": false, "rise_in_the_cell's_pressure_from_start_to_top_GPa": -0.08}}, {"cell": 3, "took_the_site_of_a_host_atom": "Si", "solution_energy_eV": {"r²SCAN": 2.26, "PBEsol": 2.1, "RPBE": 2.48}, "barrier_eV": {"r²SCAN": 2.53, "PBEsol": 3.05, "RPBE": 2.44}, "top_over_the_element_eV": {"r²SCAN": 4.8, "PBEsol": 5.16, "RPBE": 4.91}, "end_over_start_eV": {"r²SCAN": 1.97, "PBEsol": 2.35, "RPBE": 1.93}, "log10_of_the_hop's_rate_per_s": {"100 °C": {"r²SCAN": -21.3, "PBEsol": -28.3, "RPBE": -20.0, "spread": 8.3}, "400 °C": {"r²SCAN": -5.8, "PBEsol": -9.7, "RPBE": -5.1, "spread": 4.6}}, "in_r²SCAN": {"start's_distance_from_the_void_Å": 2.2, "at_the_start": {"neighbours": {"N": {"count": 1, "shortest_Å": 2.53, "mean_Å": 2.53}, "Si": {"count": 3, "shortest_Å": 2.52, "mean_Å": 2.67}, "Ta": {"count": 8, "shortest_Å": 2.75, "mean_Å": 3.03}}, "charge_e": -0.1, "volume_Å³": 18.5, "moment_μB": 0.0}, "host_atoms_displaced_over_1_Å_at_the_start": {"Si": 1}, "rise_in_the_cell's_pressure_on_insertion_GPa": 2.68, "estimated_change_at_a_relaxed_volume_eV": {"solution_energy": -0.16, "barrier": -0.38}, "at_the_top": {"neighbours": {"N": {"count": 2, "shortest_Å": 2.17, "mean_Å": 2.27}, "Si": {"count": 2, "shortest_Å": 2.42, "mean_Å": 2.52}, "Ta": {"count": 4, "shortest_Å": 2.69, "mean_Å": 2.87}}, "charge_e": 0.46, "volume_Å³": 17.2, "moment_μB": 0.0, "atoms_near": "N 0.51 1.21 1.73; N 0.82 1.73 -1.39; Si -0.15 -2.04 -1.30; Si -1.60 2.07 0.11; Ta 1.78 -0.06 -2.02; Ta -0.37 -0.53 2.66; Ta -2.47 -1.58 -0.47; Ta 1.44 2.67 0.49; Si -2.51 0.71 1.83; N -2.87 0.05 -1.58; Si 1.47 -2.28 2.29; N -0.64 3.45 0.66; Ta -0.63 -3.36 1.12"}, "moving_most_across_the_top": "the guest", "at_the_end": {"neighbours": {"N": {"count": 1, "shortest_Å": 2.51, "mean_Å": 2.51}, "Si": {"count": 2, "shortest_Å": 2.43, "mean_Å": 2.48}, "Ta": {"count": 6, "shortest_Å": 2.7, "mean_Å": 3.07}}, "charge_e": 0.14, "volume_Å³": 18.4, "moment_μB": 0.0}, "jump_Å": 3.27, "neighbours_left_behind": 9, "other_atoms_that_moved_over_1_Å": ["Si 2.3", "N 1.6", "Ta 1.2", "Si 1.0"], "band": [[0.0, 0.0], [0.2, 0.27], [0.4, 0.55], [0.5, 0.7], [0.5, 1.05], [0.4, 0.54], [0.3, 0.66], [1.3, 1.67], [2.3, 2.51], [3.0, 2.41], [3.3, 1.81]], "other_bands'_tops_eV": ["2.88", "2.88 (unfinished)", "4.18 (unfinished)"], "proposed_paths_that_gave_no_band": 1, "moved_with_spin": false, "rise_in_the_cell's_pressure_from_start_to_top_GPa": 2.29}}], "run_times": ["a search for paths on the learned potential PET-MAD-S 1.6 (111 atoms): 4,320 s on 16 vCPUs (AMD EPYC).", "r²SCAN relaxations and elastic bands in our DFT code, for a guest in a void, 22 runs (111 atoms): 41 to 135 s each on one H100.", "searches for saddles and their ends with a learned potential, and not DFT, 8 runs (111 atoms): 9 to 112 s each on one shared H100.", "a search for paths on the learned potential PET-MAD-S 1.6, 5 runs (111 atoms): 1,118 to 3,321 s each on 4 vCPUs (AMD EPYC, Intel Xeon).", "searches for lower electronic states, and single points in r²SCAN, PBEsol and RPBE, in our DFT code, 7 runs (110 to 111 atoms): 38 to 139 s each on one H100.", "r²SCAN relaxation of an element's crystal in our DFT code (1 atoms): 19 s on 8 vCPUs (AMD EPYC).", "PBEsol relaxation of an element's crystal in our DFT code (1 atoms): 16 s on 8 vCPUs (AMD EPYC).", "RPBE relaxation of an element's crystal in our DFT code (1 atoms): 20 s on 8 vCPUs (AMD EPYC).", "searches for lower electronic states, and single points in r²SCAN, PBEsol and RPBE, in our DFT code, 3 runs (110 atoms): 40 to 50 s each on one H200."]}